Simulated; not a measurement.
{"material": "Cmcm YSi(010) on Pm-3m TbZn(111)", "family": "joints between two conductors", "design": {"substrate": "TbZn", "film": "YSi", "fit": 1}, "method": "One abrupt interface between two stoichiometric slabs in vacuum, at 0 K, with the film strained to the substrate. Indices are on the axes of each space group's standard setting. Each crystal was relaxed beforehand in r²SCAN+rVV10 in VASP. The learned potential PET-MAD ranked its faces and endings, and with D3 chose the arrangement, and but for magnetic metals and some other magnets set the film's thinning and inner displacements and each slab's far face, which DFT holds as they are. r²SCAN+rVV10 in our DFT code (PAW, 480 eV, dipole correction) relaxed up to 6 Å on each side of the interface, and the same atoms of each slab alone, for up to three pairs of endings. The values are those of the pair with the highest work of separation less the cost of its two cuts, which is the potential's less what the bare slabs gain in DFT.", "check_against_measurements": {"summary": "The works were compared with published values for 30 pairs. The 6 pairs of solid elements, whose values rest on estimated surface energies, were 0.27 J/m² off (root mean square), but the 24 of a metal on a carbide, nitride or boride, mostly measured as liquid drops and then raised by 28% (the median by which the solid metals' calculated surface energies exceed their liquids' measured surface tensions), were 1.3 J/m² too high on average, and their differences hardly beat predicting none (1.15 against 1.26 J/m²). The work functions of 41 faces, nearly all of elements, were 0.31 eV off, and 0.11 eV too low on average. Works between other compounds, and the distance, are unchecked. About a fifth of the library was added after this comparison: most of its magnets, ordered alloys and semimetals, every crystal of over 24 atoms, and those with Pr, Nd or a noble gas.", "properties": {"work of separation": {"bar": "missed, with an error in a change of 1.18 J/m², against a bar of 0.45 and 1.44 for predicting no change", "least_change_taken_as_resolved": "1.45 J/m²"}, "contact potential": {"bar": "missed, with an error in a change of 0.41 eV, against a bar of 0.30 and 0.82 for predicting no change", "least_change_taken_as_resolved": "0.45 eV"}}}, "known_limit": "Where our DFT code holds a lanthanide's 4f shell in the core, it uses pslibrary's PAW files with an added f projector. That projector was set by agreement with VASP, so a repeat in VASP isn't wholly independent.", "warnings": ["The 4f electrons of Tb are held in the core, as for a trivalent atom, by pslibrary's PAW files with an added f projector that was set by agreement with VASP.", "Nothing tests how far the two crystals would react in time, or whether this interface could be grown. Other faces, endings or oxygen contents can give very different values."], "substrate": {"formula": "TbZn", "space_group": "Pm-3m", "lattice_lengths_A": [3.546, 3.546, 3.546], "face": "(111)", "cells_in_the_ending": 1, "outer_planes_before_relaxing": "Zn, Tb at 1.0 Å, Zn at 2.0 Å", "on_the_relaxed_bare_face": "each element's outermost atom lies at a depth of 0.0 Å for Zn and 0.7 Å for Tb", "bare_work_function_eV": 3.72}, "film": {"formula": "YSi", "space_group": "Cmcm", "lattice_lengths_A": [4.276, 10.526, 3.837], "face": "(010)", "cells_in_the_ending": 1, "outer_planes_before_relaxing": "Y, Si at 0.7 Å, Si at 2.3 Å, Y at 3.0 Å", "on_the_relaxed_bare_face": "each element's outermost atom lies at a depth of 0.0 Å for Y and 0.6 Å for Si", "note": "The lattice lengths are the unstrained crystal's, and the bare levels the strained film's.", "bare_work_function_eV": 2.47}, "fit": "4 cells of YSi(010) on 3 of TbZn(111), with [102] along [1-21], in 65.3 Å² and 84 atoms; the film is strained by +1.6% and −2.0% in the plane and +0.2% along its normal", "values": {"work_of_separation_J_per_m2": 2.04, "shortest_distance_across_A": 2.51, "contact_potential_eV": -1.25}, "standard_errors": {}, "definitions": {"work_of_separation_J_per_m2": "The energy to part the interface into two relaxed slabs, with the film still strained.", "shortest_distance_across_A": "The shortest distance between an atom of the substrate and one of the film.", "contact_potential_eV": "The film's work function less the substrate's, on the bare faces that join."}, "search": ["the learned potential PET-MAD, with D3's dispersion, relaxed 32 placings of 2 pairs of endings, and has a work of separation of 2.16 J/m² for this one", "TbZn ends, before relaxing and in one cell of its face, in Zn, Tb at 1.0 Å, Zn at 2.0 Å", "YSi ends, before relaxing and in one cell of its face, in Y, Si at 0.7 Å, Si at 2.3 Å, Y at 3.0 Å", "the potential has no spin, and was given Y in place of Tb"], "other_endings": ["in the same DFT with TbZn ending in Tb, Zn at 1.0 Å, Tb at 2.0 Å, which ranks 0.10 J/m² behind: contact potential −0.11 eV and work of separation 1.94 J/m², with a bare work function of 2.58 eV for TbZn and Si–Tb nearest across (its joined cell's furthest atom, of Zn, moved 0.50 Å)"], "bonding": "shortest distance across 2.51 Å (Si–Zn, the film's atom first); contacts within 1.17 times their covalent radii and 0.7 Å of both atoms' shortest: Si–Zn 3.1 per nm² at 2.51 Å, Y–Zn 10.7 per nm² at 2.71–3.49 Å, Si–Tb 3.1 per nm² at 3.18–3.24 Å, Y–Tb 7.7 per nm² at 3.25–3.77 Å", "structure": {"cell_A": [[0.0, 8.686, 0.0], [-7.523, -4.343, 0.0], [0.0, 0.0, 40.32]], "symbols": "Tb Zn Tb Zn Tb Zn Tb Zn Tb Zn Tb Zn Tb Zn Tb Zn Tb Zn Tb Zn Tb Zn Tb Zn Tb Zn Tb Zn Tb Zn Tb Zn Tb Zn Tb Zn Y Si Si Y Y Si Si Y Y Si Si Y Y Si Si Y Y Si Si Y Y Si Si Y Y Si Si Y Y Si Si Y Y Si Si Y Y Si Si Y Y Si Si Y Y Si Si Y", "substrate_atoms": 36, "positions_from_the_learned_potential_A": [[-5.02, -0.0, 7.13], [-5.02, 2.89, 8.02], [-2.51, 1.45, 9.07], [-5.01, 0.0, 10.09], [-5.02, 2.89, 11.14], [-2.51, 1.45, 12.15], [-5.03, 0.01, 13.24], [-4.99, 2.87, 14.2], [-2.52, 1.44, 15.23], [-5.06, 0.14, 16.46], [-5.05, 2.97, 17.28], [-2.08, 1.46, 18.11], [-0.0, 8.68, 7.13], [-0.0, 2.89, 8.02], [-5.01, 5.79, 9.07], [-7.52, 4.34, 10.09], [-0.0, 2.89, 11.14], [-5.02, -2.9, 12.15], [-0.0, 0.01, 13.22], [-0.0, 2.92, 14.09], [-4.97, 5.75, 15.07], [-0.11, -0.02, 16.58], [-7.37, -1.5, 16.94], [-4.78, 5.6, 17.9], [-2.51, 4.34, 7.13], [-2.51, 7.24, 8.02], [-7.52, 1.45, 9.07], [-2.51, 4.34, 10.09], [-2.51, 7.24, 11.14], [-7.52, 1.45, 12.15], [-2.48, 4.33, 13.2], [-2.5, 7.24, 14.2], [-0.05, 5.87, 15.24], [-2.49, 4.36, 16.45], [-2.68, -1.41, 17.34], [-7.3, 1.13, 18.1], [-5.24, -0.52, 33.19], [-2.42, 0.02, 32.59], [-3.36, -1.61, 31.01], [-0.53, 7.62, 30.31], [-3.35, -1.61, 28.01], [-4.29, 1.11, 27.33], [-1.47, 5.99, 25.73], [-2.41, 0.02, 25.05], [-5.23, -0.53, 22.76], [-2.42, 0.0, 22.08], [-3.3, -1.63, 20.41], [-0.47, 7.74, 19.79], [-7.12, -3.78, 33.19], [-4.3, 5.45, 32.59], [-5.24, 3.82, 31.01], [-2.41, 4.36, 30.31], [-5.23, 3.82, 28.01], [-6.17, -2.15, 27.33], [-3.35, 2.74, 25.73], [-4.29, 5.45, 25.05], [-7.11, -3.78, 22.75], [-4.25, 5.43, 22.0], [-5.19, 3.79, 20.39], [-2.37, 4.33, 19.62], [-3.36, 2.74, 33.19], [-0.54, 3.28, 32.59], [-1.48, 1.65, 31.01], [-6.18, -2.15, 30.31], [-1.47, 1.65, 28.01], [-2.41, 4.37, 27.33], [-7.11, -3.78, 25.73], [-0.53, 3.28, 25.05], [-3.37, 2.73, 22.74], [-0.57, 3.3, 22.11], [-1.5, 1.67, 20.56], [-6.21, -2.12, 19.99], [-1.48, 5.99, 33.19], [-6.18, 2.19, 32.59], [-7.12, 0.57, 31.01], [-4.3, 1.11, 30.31], [-7.11, 0.57, 28.01], [-0.53, 7.62, 27.33], [-5.23, -0.52, 25.73], [-6.17, 2.19, 25.05], [-1.48, 6.0, 22.74], [-6.17, 2.22, 22.08], [-7.15, 0.59, 20.57], [-4.36, 0.99, 19.83]], "relaxed_positions_A": [[-5.02, -0.0, 7.13], [-5.02, 2.89, 8.02], [-2.51, 1.45, 9.07], [-5.01, 0.0, 10.09], [-5.02, 2.89, 11.14], [-2.51, 1.45, 12.15], [-5.03, 0.01, 13.23], [-5.0, 2.87, 14.17], [-2.51, 1.45, 15.2], [-5.04, 0.13, 16.43], [-5.01, 2.97, 17.25], [-2.09, 1.41, 18.08], [-0.0, 8.68, 7.13], [-0.0, 2.89, 8.02], [-5.01, 5.79, 9.07], [-7.52, 4.34, 10.09], [-0.0, 2.89, 11.14], [-5.02, -2.9, 12.15], [-0.01, 0.01, 13.23], [-0.04, 2.94, 14.1], [-5.0, 5.78, 15.07], [-0.11, -0.03, 16.52], [-7.35, -1.52, 17.01], [-4.77, 5.62, 17.93], [-2.51, 4.34, 7.13], [-2.51, 7.24, 8.02], [-7.52, 1.45, 9.07], [-2.51, 4.34, 10.09], [-2.51, 7.24, 11.14], [-7.52, 1.45, 12.15], [-2.5, 4.34, 13.19], [-2.49, 7.24, 14.18], [-0.03, 5.83, 15.2], [-2.48, 4.34, 16.37], [-2.63, -1.46, 17.28], [-7.26, 1.15, 18.08], [-5.25, -0.52, 33.17], [-2.43, 0.02, 32.56], [-3.37, -1.61, 30.98], [-0.55, 7.62, 30.28], [-3.37, -1.61, 27.98], [-4.31, 1.1, 27.31], [-1.49, 5.99, 25.7], [-2.43, 0.02, 25.02], [-5.25, -0.53, 22.74], [-2.44, -0.0, 22.05], [-3.3, -1.65, 20.38], [-0.47, 7.77, 19.73], [-7.13, -3.78, 33.17], [-4.31, 5.45, 32.56], [-5.25, 3.82, 30.98], [-2.43, 4.36, 30.28], [-5.25, 3.82, 27.98], [-6.19, -2.15, 27.31], [-3.37, 2.73, 25.7], [-4.31, 5.45, 25.02], [-7.13, -3.78, 22.74], [-4.26, 5.42, 21.98], [-5.19, 3.79, 20.38], [-2.38, 4.32, 19.59], [-3.37, 2.73, 33.17], [-0.55, 3.28, 32.56], [-1.49, 1.65, 30.98], [-6.19, -2.15, 30.28], [-1.49, 1.65, 27.98], [-2.43, 4.36, 27.31], [-7.13, -3.78, 25.7], [-0.55, 3.28, 25.02], [-3.38, 2.72, 22.72], [-0.6, 3.3, 22.08], [-1.53, 1.66, 20.52], [-6.23, -2.12, 20.0], [-1.49, 5.99, 33.17], [-6.19, 2.19, 32.56], [-7.13, 0.56, 30.98], [-4.31, 1.1, 30.28], [-7.13, 0.56, 27.98], [-0.55, 7.62, 27.31], [-5.25, -0.52, 25.7], [-6.19, 2.19, 25.02], [-1.48, 6.01, 22.72], [-6.18, 2.22, 22.05], [-7.17, 0.6, 20.53], [-4.4, 0.97, 19.76]], "largest_force_eV_per_A": 0.02}, "run_times": ["structure search with the learned potential PET-MAD and D3 (84 atoms): 145 s on 16 vCPUs (AMD EPYC).", "r²SCAN+rVV10 relaxation of a slab in our DFT code, 3 runs (48 to 84 atoms): 75 to 886 s each on 16 vCPUs (Intel Xeon).", "r²SCAN+rVV10 single point of a slab in our DFT code, 4 runs (36 to 84 atoms): 34 to 218 s each on 16 vCPUs (Intel Xeon).", "r²SCAN+rVV10 relaxation of a slab in our DFT code, 2 runs (36 atoms): 26 to 69 s each on 16 vCPUs (Intel Xeon).", "r²SCAN+rVV10 single point of a slab in our DFT code (48 atoms): 234 s on 16 vCPUs (Intel Xeon)."]}